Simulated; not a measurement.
{"formula": "Y2O3", "space_group": "Ia-3", "property": "point defect", "of": {"defect": "C on Y's site", "site": ["Y", "24d", 0.2826, 0, 0.25]}, "method": {"name": "DD-RSH-CAM supercell at one k-point, with the atoms relaxed from where r²SCAN left them after a search in PBEsol, and corrected for its size, with r²SCAN's changes of energy in a larger supercell of 160 atoms", "program": "VASP 6.6.1, with our DFT code for the band gap and the permittivities, and pydefect 0.10.1 for the correction", "known_error": "This sort of defect wasn't checked systematically, but donors' levels deeper than 0.1 eV were 0.4 eV from measured ones on average, and anion vacancies' 0.2 eV; those tests had no larger supercell and no relaxation in the hybrid. This method failed a later check on impurities of many sorts, though it would have passed without the cases in Ge. It missed 6 of 24 measured levels, and we allowed at most a fifth. With each missed one put at a band edge, it was off by 19% of the gap on average, and a guess of mid-gap by 28%. That leaves out 82 more, which it hadn't settled or hadn't been run for. Of the 17 in hosts other than Ge it missed 3, and was off by 14%, against that guess's 25%."}, "notes": ["The remaining notes are on the crystal's structure and ground state.", "The gap in r²SCAN is typically 20 to 30% too narrow, by our tests."], "caution": "The crystal's structure or ground state is in some doubt; see the notes after the results.", "structure": {"cell": {"a": 10.61}, "sites": [["Y", "8a", 0, 0, 0], ["Y", "24d", 0.2826, 0, 0.25], ["O", "48e", 0.0983, 0.1408, 0.6299]], "relaxed_in": "r²SCAN", "starting_structure": "a measured one from the Crystallography Open Database"}, "values": {"host_band_gap_eV": 7.06, "stable_charges": [1, -1, -2, -3], "transition_levels": [{"charges": "+1/-1", "above_valence_band_eV": 4.81, "below_conduction_band_eV": 2.24}, {"charges": "-1/-2", "above_valence_band_eV": 6.36, "below_conduction_band_eV": 0.7}, {"charges": "-2/-3", "above_valence_band_eV": 6.48, "below_conduction_band_eV": 0.57}], "capture_of_a_carrier": {"charge_before": -2, "captures": "hole", "zero_phonon_line_eV": 6.36, "relaxation_energy_eV": 1.62, "mean_phonon_energy_meV": 103, "huang_rhys_factor": 15.7, "classical_barrier_to_nonradiative_capture_eV": 3.47, "emission_peak_if_radiative_eV": 4.74, "emission_width_at_300_K_eV": 0.98}}, "ground_state": {"method": "r²SCAN", "program": "our DFT code", "energy_above_hull_meV_per_atom": 0, "magnetic_order": "none"}, "notes_on_the_results": {"notes": ["Charges from +1 to −3 were calculated, in a supercell of 80 atoms whose images lie 10.6 Å apart. There, at one mean-value k-point, away from Γ, VASP relaxed 48 defect structures with PBEsol, and then, with r²SCAN, the best at each charge that the defect held. A relaxation stops, often at its first step in the second functional, once it is predicted to gain under 4 meV more in the first or 8 meV in the second, and that gain is counted. One that runs out of steps may have up to 50 meV left. The size correction (after Kumagai and Oba) uses a static permittivity of 12.8. Each of two sites of Y had its own search through the charges. The numbers here are for the site Y2, on which the defect costs least in r²SCAN, to within 0.05 eV, at a charge of −1.", "VASP then relaxed the perfect cell and five of the defect's structures in DD-RSH-CAM, on the same lattice. The perfect cell's atoms moved by up to 0.02 Å, which gained 0.07 eV, and the defect's structures were given the same moves beforehand. The valence-band top is the perfect cell's highest level, moved by r²SCAN's step from its k-point to the true top, and the gap of 7.1 eV is DD-RSH-CAM's by our DFT code. DD-RSH-CAM's share of exact exchange falls from 100% at short range to 27% at long range, which is the inverse of the crystal's electronic permittivity, and is half way between at 0.3 Å.", "With r²SCAN, VASP also relaxed the states that are stable or nearly so in a larger supercell, of 160 atoms whose images lie 15.0 Å apart, and corrected them likewise. That changed their energies by +0.05 eV at +1, +0.07 eV at 0, +0.02 eV at −1, +0.01 eV at −2 and 0.00 eV at −3. DD-RSH-CAM wasn't run in that cell, and its energies at those charges are given the same changes.", "As the Fermi level rises through the gap, the defect's charge goes from +1 to −1, then −2, then −3. (+1/−1) lies 4.81 eV above the valence-band top and 2.24 eV below the conduction-band bottom. It takes more than one electron at once (negative U), and there the charge 0 lies 0.55 eV higher. (−1/−2) lies 6.36 eV above the valence-band top and 0.70 eV below the conduction-band bottom. (−2/−3) lies 6.48 eV above the valence-band top and 0.57 eV below the conduction-band bottom.", "Counting from the valence-band top, the study from r²SCAN's energies, in HSE06's gap of 5.7 eV, has (+1/−1) at 3.55 eV; (−1/−2) at 5.03 eV; (−2/−3) at 5.12 eV. That puts (+1/−1) 2.10 eV, (−1/−2) 0.62 eV and (−2/−3) 0.53 eV below HSE06's conduction-band bottom.", "At a charge of +1, it has 3 O at 1.26 to 1.30 Å, where Y had 6 O at 2.26 to 2.31 Å (of which 3 O are now 3.41 to 3.77 Å away), and lies 1.3 Å off the site, and one O atom has moved 1.2 Å off its site. At a charge of −1, it has 2 O at 1.30 Å, where Y had 6 O at 2.26 to 2.31 Å (of which 4 O are now 3.35 to 4.07 Å away), and lies 1.8 Å off the site. At a charge of −2, with one unpaired electron and 51% of the atoms' spin on one C, it has 2 O at 1.39 Å, where Y had 6 O at 2.26 to 2.31 Å (of which 4 O are now 3.58 to 4.24 Å away), and lies 2.0 Å off the site. At a charge of −3, it has 2 O at 1.49 Å, where Y had 6 O at 2.26 to 2.31 Å (of which 4 O are now 4.15 to 4.34 Å away), and lies 2.3 Å off the site.", "The defect's own relaxation in DD-RSH-CAM gained 0.21 eV at +1, 0.21 eV at 0, 0.13 eV at −1, 0.09 eV at −2 and 0.10 eV at −3.", "At a charge of −2 the defect can capture a hole from the valence-band top, which frees 6.36 eV. The atoms then move, by 2.7 amu^½ Å in mass-weighted distance, and give 1.62 eV to phonons, so the emission peaks at 4.74 eV. Of that relaxation, 0.34 eV is the correction for the cell's size, mostly for the ions' polarisation beyond it. The motion and its forces are only those within the cell. By the forces that set off that motion, the phonons' mean energy is 103 meV, and so the Huang–Rhys factor is 16. That makes the band 0.96 eV wide at half its height in the cold, and 0.98 eV at 300 K. The two states' parabolas cross 3.5 eV up, which is the classical barrier to capture without light. Any error in DD-RSH-CAM's gap passes into these energies. Stiff modes rule the phonons' mean energy, so the Huang–Rhys factor is a lower bound. This hybrid's light wasn't checked against measurement.", "The levels on the other site are only for information, and are from r²SCAN's energies in the first supercell, counted from HSE06's valence-band top. On Y1 it costs 0.34 eV more in mid-gap, and has (+1/−1) at 3.84 eV; (−1/−3) at 4.83 eV.", "At a charge of −2 and −3 it has moved so far that it is really an interstitial beside a vacancy. Only the nearest neighbours are listed, so longer bonds may be left out. An element's sites are numbered in the order in which the structure lists them.", "The charge −2 is stable by only 0.06 eV, which is within this method's error, so it may not be stable at all. In the study in r²SCAN, the last electron at a charge of −3 is bound hardly more deeply, if at all, than one that traps itself in the perfect crystal, which gains perhaps 0.41 eV with its self-interaction avoided. So it may belong or pass to the host, and that charge may not be stable. In our tests on nine oxides of Zn, Cd or main-group metals, DD-RSH-CAM's gap was always wider than the measured one, by 0.7 eV on average. So this gap may be too wide, and levels may lie nearer one edge or both than is given.", "The functionals r²SCAN, HSE06 and DD-RSH-CAM agree that this defect can turn positive (a donor level) or negative (an acceptor level), and that it is stable at a charge of +1, −1, −2 and −3. A level counts here however deep it is, and needn't dope the crystal. Of the levels that can be compared, (+1/−1) differs most: r²SCAN, HSE06 and DD-RSH-CAM put it 63%, 65% and 68% of the way up their gaps, and differ by 5% of the gap. These results aren't independent: each hybrid starts from r²SCAN's structures and spins and tries no other charge, and r²SCAN takes HSE06's band edges.", "Across a series of dopants on Y's site in this crystal, r²SCAN, HSE06 and DD-RSH-CAM mostly agree on the trend of the levels that all three give as values. Among 10 dopants, 11 pairs of those levels have the same charges and lie at least 5% of the gap apart in some functional, and all three put 9 of these pairs in the same order. That leaves out any level that one of them doesn't settle, on which they may agree less. On whether a dopant can turn positive, negative, both or neither anywhere in the gap, they agree for 6 of the 8 whose stable charges all three give.", "The remaining notes are on the crystal's structure and ground state.", "Only estimates put some other structures of this formula higher, so one may still be lower. They rest partly on a stored DFT result in ABINIT's r²SCAN, shifted by a fit to the scale of our DFT code's r²SCAN, and partly on structures that a learned potential relaxed, and DFT didn't."]}, "run_times": {"this_property": ["Our DFT code, r²SCAN DFPT permittivity and Born charges with their ground state (40 atoms, 3×3×3 k-mesh, further k-points of its own for the field's response): 73 s on 4 vCPUs (AMD EPYC 9R45).", "Our DFT code, RPA@r²SCAN dielectric matrix at one q-point with its ground state (40 atoms, 1 k-point, 2,492 empty bands, 100 eV screening cutoff): 53 s on 16 vCPUs (AMD EPYC).", "Our DFT code, DD-RSH-CAM single point (40 atoms, 2×2×2 k-mesh): 71 s on 16 vCPUs (AMD EPYC).", "Our DFT code, DD-RSH-CAM's screened stand-in single point with band energies (40 atoms, 2×2×2 k-mesh, bands at 2 k-points): 2.0 min on 16 vCPUs (AMD EPYC).", "Our DFT code, r²SCAN single point (40 atoms, 3×3×3 k-mesh): 11 s on 4 vCPUs (Intel Xeon 6975P-C).", "Our DFT code, HSE06 single point with band energies (40 atoms, 2×2×2 k-mesh, bands at 2 k-points): 1.7 min on 16 vCPUs (AMD EPYC).", "Our DFT code, r²SCAN single point with band energies (40 atoms, 32 k-points, bands at 4 k-points): 79 s on 4 vCPUs (AMD EPYC 7R43).", "Our DFT code, r²SCAN DFPT Γ-point phonons, permittivity and Born charges with their ground state (40 atoms, 3×3×3 k-mesh, further k-points of its own for the field's response): 6 s on one H100 GPU.", "pydefect, finite-size charge corrections, 59 runs: 2 to 4 s each on 4 vCPUs, summing to 2.2 min.", "Its runs, timed or not, include those on the perfect crystal, and the semilocal search for the defect's structures."]}}